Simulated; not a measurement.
{"formula": "CdGaWO5", "space_group": "C2/c", "property": "magnetic ground state among collinear orders", "method": {"name": "r²SCAN+U (U = 3 eV on W)", "program": "dft", "known_error": "On oxides and halides with a U in our tests, it told rightly whether a magnet has a net moment or is an antiferromagnet in 158 of 184, missed measured ordered moments by 0.3 μB on average, and gave an order to 10 of 11 that really have none. Its competing phases and elements may have used any of our builds. Put on one zero, their energies agreed within 0.13 meV per atom in nine of ten, but about one magnetic run in fifty ended in another state."}, "notes": ["The moments are spins alone, and a site's is that within a sphere whose radius is about 0.4 of its atom's shortest bond. That holds only a third to three quarters of a 4d or 5d ion's spin.", "The values with spin–orbit coupling rest on a further run, with no atom moved and the spins started along c. All the others leave it out.", "The gap in r²SCAN+U may be too narrow, but a U on Mo or W can also open a gap in a crystal that is really a metal.", "The magnetic orders were compared without spin–orbit coupling, which is strong on W, and can change which is lowest.", "A U can give moments to a compound with one d electron that really has none, as it does the metal SrVO₃, and VO₂, whose ions really pair."], "caution": "Some of these results are doubtful; see the notes after them.", "structure": {"cell": {"a": 7.265, "b": 8.862, "c": 7.495, "beta": 117.92}, "sites": [["Cd", "4e", 0, 0.3172, 0.25], ["Ga", "4e", 0, 0.6705, 0.25], ["W", "4a", 0, 0, 0], ["O", "4e", 0, 0.0693, 0.25], ["O", "8f", 0.0419, 0.2222, 0.5647], ["O", "8f", 0.2043, 0.4751, 0.8763]], "relaxed_in": "r²SCAN+U (U = 3 eV on W)", "starting_structure": "a calculated one from the Alexandria database"}, "values": {"magnetic_order": "ferromagnetic", "kind_of_order_is_decided_in_this_method": true, "net_moment_μB_per_formula_unit": 1.0, "magnetisation_T": 0.11, "site_moments_μB": {"W": 0.45}, "with_spin_orbit": {"sizes_of_spin_moments_μB": {"W": 0.43}, "net_spin_moment_μB_per_formula_unit": 0.97}, "without_it_on_the_same_k_points": {"sizes_of_spin_moments_μB": {"W": 0.45}, "net_spin_moment_μB_per_formula_unit": 1.0}, "list_of_orders": [{"order": "parallel spins", "energy_meV_per_magnetic_atom": 0}, {"order": "spins opposed in none of the W–W pairs at 3.75 Å and half at 5.73 Å", "energy_meV_per_magnetic_atom": 0.8}, {"order": "spins opposed in none of the W–W pairs at 3.75 Å and 3/4 at 5.73 Å", "energy_meV_per_magnetic_atom": 1.0}, {"order": "spins opposed in none of the W–W pairs at 3.75 Å and all at 5.73 Å", "energy_meV_per_magnetic_atom": 1.6}, {"order": "spins opposed in all of the W–W pairs at 3.75 Å and none at 5.73 Å", "energy_meV_per_magnetic_atom": 10.4}]}, "ground_state": {"method": "r²SCAN+U", "program": "dft", "energy_above_hull_meV_per_atom": 69}, "notes_on_the_results": {"notes": ["By their coarse meshes of k-points, the list's energies can be several meV off.", "The lowest calculated mixture of competing phases rests on the fitted energy of W, with which that metal's compounds are usually off by 0.1 eV for each of its atoms, and seldom by over 0.3. Alloys and other metal-rich compounds of W are left out in r²SCAN+U, and one of them might lower the mixture.", "The pairs that O bridges at over 140° are W–O–W at 3.75 Å (144°).", "This is the lowest state found from 11 collinear starts. The list's distances and energies, per W, are from rougher runs with fewer k-points, on the structure relaxed from parallel spins. With the full k-points, and relaxed only where that promised a gain, the best other state lies 0.8 meV per W higher. The list leaves out further states, from +4.7 up.", "The electrons with a U may settle in several states, and this is the lowest that a search found in this cell."]}}